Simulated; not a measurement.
{"formula": "SrGa2UBr8", "space_group": "P2/m", "property": "effective masses", "method": {"name": "r²SCAN+U without spin–orbit coupling or phonons, as the bare bands' conductivity masses, averaged over each edge's carriers at 300 K", "program": "The DFT code and BoltzTraP2 26.3.1", "known_error": "We have no test on magnets or on bands as narrow as its electrons', whose masses depend strongly on the functional and the U, and whose real carriers often hop as small polarons."}, "notes": ["A carrier's mass is the harmonic mean over directions.", "The distance to the next band is the least at one k-point, among the states within 0.1 eV of the edge.", "The masses are averaged over magnetic domains.", "A density-of-states mass is that of one band with both spins which would hold as many carriers.", "The moments are held in their order, which a real crystal may have lost at 300 K. Another order, even of nearly the same energy, can halve or double a heavy mass.", "Values are capped at 50 mₑ. A heavier mass is only rough, and the interpolation's noise can make it far too light.", "These masses can depend strongly on the U, and with the same U two codes differed by a quarter in one of our tests. Real carriers in such a crystal may hop as small polarons, which are left out.", "In reality an actinide's 5f bands are much changed by spin–orbit coupling and by correlation, which are left out, so the figures for any edge that is made of them are only a rough guide.", "Coordinates of k are in the reciprocal axes of the conventional cell.", "The remaining notes are on the crystal's structure and ground state.", "The ground state's moments on uranium are the spins alone, without the orbital moments that spin–orbit coupling brings. The real moments on uranium, and their order, may be quite different, or they may vanish.", "In our tests on UO₂, CeO₂ and CeF₃, the gap in r²SCAN+U was about 1 to 3 eV too narrow (against the measured gaps in Chen and Kaltsoyannis, J. Phys. Chem. C 126, 11426, 2022; Lukens et al., Chemical Science, 2023; and Itoh et al., Journal of Luminescence, 2009).", "r²SCAN+U can choose the wrong magnetic order, or give one to a crystal that really has none."], "caution": "Some of these results are doubtful; see the notes after them.", "structure": {"cell": {"a": 6.974, "b": 8.958, "c": 7.178, "beta": 92.16}, "sites": [["Sr", "1a", 0, 0, 0], ["Ga", "2l", 0.5, 0.2334, 0.5], ["U", "1b", 0, 0.5, 0], ["Br", "2m", 0.2626, 0, 0.3482], ["Br", "2n", 0.2148, 0.5, 0.3244], ["Br", "4o", 0.2331, 0.2677, 0.86]], "relaxed_in": "r²SCAN+U (U = 1 eV on uranium)", "starting_structure": "a calculated one from the Alexandria database"}, "values": {"electron_mass_mₑ": 30, "electron_masses_by_direction_mₑ": {"normal to the bc plane": 12, "along c": "over 50", "along b": "over 50"}, "electron_density_of_states_mass_mₑ": 9.4, "effective_density_of_conduction_states_at_300_K_per_cm3": 7.3e+20, "conduction_bottom_at": "zone-boundary point k = (0.5, 0.5, 0)", "distance_to_the_next_conduction_band_of_its_spin_eV": 0.12, "distance_to_the_conduction_bottom_of_the_other_spin_eV": 0.98, "hole_mass_mₑ": 2.9, "hole_masses_by_direction_mₑ": {"at 6° from c": 1.5, "at 6° from the normal to the bc plane": 3.2, "along b": 26}, "hole_density_of_states_mass_mₑ": 3.1, "effective_density_of_valence_states_at_300_K_per_cm3": 1.4e+20, "valence_top_at": "zone-boundary point k = (0.5, 0.5, 0)", "distance_to_the_next_valence_band_of_its_spin_eV": 0.24, "distance_to_the_valence_top_of_the_other_spin_eV": 0.01}, "ground_state": {"method": "r²SCAN+U", "program": "dft", "energy_above_hull_meV_per_atom": 118, "magnetic_order": "ferromagnetic", "kind_of_order_is_decided_in_this_method": false}, "notes_on_the_results": {"notes": ["Electrons, whose edge lies at the zone-boundary point k = (0.5, 0.5, 0): 11.8 mₑ normal to the bc plane, 110 along c and 130 along b, with a harmonic mean of 29.6. Their density-of-states mass, that of one band with both spins which would hold as many carriers as all their valleys do, is 9.44 mₑ. At the edge's own wavevector, the next band of its spin lies 0.27 eV higher. Among the states within 0.1 eV of the edge, that vertical distance falls to about 0.12 eV. The other spin's edge lies about 0.98 eV higher.", "The gap of these bands, 1.22 eV, is well under HSE06's, 2.11, so their edges may be other states than the real ones, or have other shapes.", "The remaining notes are on the crystal's structure and ground state.", "The magnetic order is undecided, since the lowest states are too close to rank with confidence.", "An order of the f orbitals strains the crystal by up to 0.5% and shifts atoms by up to 0.04 Å, which is averaged out in the structure that is given."]}, "run_times": {"this_property": ["r²SCAN+U single point with band energies, 5 runs (12 atoms, 96 k-points, spin-polarised): from 61 s (bands at 61 k-points) to 4.0 min (bands at 320 k-points) on 16 vCPUs, summing to 14 min.", "BoltzTraP2, band interpolation and Boltzmann transport (12 atoms, 7 bands, 584 irreducible k-points): 6 s on 4 vCPUs (AMD EPYC).", "Together these used 3.8 vCPU-hours."]}}